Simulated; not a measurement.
{"formula": "K2C6O4Br2·2H2O", "space_group": "P2_1/c", "property": "Bader charges", "method": {"name": "r²SCAN+rVV10, with Bader's analysis of the density", "program": "our DFT code", "known_error": "In our tests on over 100 crystals, our DFT code's and VASP's mean charges of an element differed by 0.01 e in the median, and by about 0.3 e at most, in perchlorates, where our DFT code's match a calculation with all the electrons."}, "notes": ["Sites are numbered by element in the order of the structure's list, and are given only where an element's atoms differ by 0.05 e or more.", "A Bader charge is not an oxidation state: in a salt it's usually smaller, and in an alloy it also counts how the atoms share the space.", "Our own script averages the atoms' charges, and gives any maximum of the density on a bond between two like atoms of a non-metal or metalloid to those atoms.", "The remaining notes are on the crystal's structure and ground state.", "The gap in r²SCAN+rVV10 is typically 20 to 30% too narrow, by our tests."], "caution": "The crystal's structure or ground state is in some doubt; see the notes after the results.", "structure": {"cell": {"a": 3.736, "b": 9.325, "c": 14.995, "beta": 99.22}, "sites": [["K", "4e", 0.1256, 0.1682, 0.2947], ["H", "4e", 0.4891, 0.0642, 0.7529], ["H", "4e", 0.3929, 0.1274, 0.6565], ["C", "4e", 0.3722, 0.6442, 0.4965], ["C", "4e", 0.3751, 0.568, 0.5766], ["C", "4e", 0.4888, 0.5884, 0.419], ["O", "4e", 0.2762, 0.6183, 0.6465], ["O", "4e", 0.3376, 0.048, 0.6938], ["O", "4e", 0.4903, 0.6546, 0.3469], ["Br", "4e", 0.2241, 0.6613, 0.9945]], "relaxed_in": "r²SCAN+rVV10", "starting_structure": "a measured one from the Crystallography Open Database"}, "values": {"mean_charges_e": {"K": 0.89, "H": 0.61, "C": 0.57, "O": -1.25, "Br": -0.1}, "charges_of_unlike_sites_e": {"C1": -0.13, "C2": 0.9, "C3": 0.95}, "mean_basin_volumes_Å3": {"K": 19.7, "H": 1.8, "C": 7.9, "O": 17.0, "Br": 30.9}}, "ground_state": {"method": "r²SCAN+rVV10", "program": "our DFT code", "energy_above_hull_meV_per_atom": 252, "magnetic_order": "none"}, "notes_on_the_results": {"notes": ["The remaining notes are on the crystal's structure and ground state.", "Its volume ends 5% smaller than in the measured structure from which it began."]}, "run_times": {"this_property": ["Our DFT code, r²SCAN+rVV10 single point with Bader charges (40 atoms, 72 k-points): 36 s on 16 vCPUs (AMD EPYC)."]}}